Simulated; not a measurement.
{"formula": "Y2Pd3CuGa4", "space_group": "P-4m2", "property": "optical response and colour of a metal", "method": {"name": "r²SCAN", "program": "dft", "known_error": "In our tests on 21 metals, its reflectance near 633 nm missed the measured one by 4 percentage points in the median, but by 19 to 28 in copper, TiN and AuAl₂, and in an earlier test by 38 in VN."}, "notes": ["The spectrum is that of independent particles, without local fields or spin–orbit coupling. The free electrons' damping isn't calculated, but taken as 0.1 eV. The transitions between bands are smeared by 0.1 eV, and their lifetimes, which would smooth peaks and dips, are left out.", "A reflectance is a flat surface's at normal incidence, and the colour is that of its mirror reflection in daylight. They and ε are means over polarisations. The film is free-standing and has that mean ε, and the sunlight is AM1.5G. The sphere is far smaller than the wavelength, and a value for a range is a mean over photon energy.", "The lowest plasmon is taken as the first energy at which ε₁ rises through zero with an ε₂ under 2, or under 5 if that zero is sharp. The strongest peak of energy loss can lie far higher. Over 8 eV ε₁ often grazes zero, so the plasmon can be many eV wide, and another zero could have counted. Its energy hasn't been tested against measurement."], "values": {"unscreened_plasma_energy_of_free_electrons_eV": 5.36, "least_unscreened_plasma_energy_over_polarisations_eV": 4.31, "polarisation_of_plasmon_and_onset": "across c", "lowest_plasmon_eV": 13.53, "interband_onset_eV": null, "reflectance_percent": {"450 nm": 45, "550 nm": 61, "633 nm": 72, "650 nm": 73}, "permittivity_at_633_nm": {"ε1": -11, "ε2": 9.4}, "interband_ε2": {"0.5 eV": 100, "0.75 eV": 48, "1 eV": 29, "1.25 eV": 18, "1.5 eV": 14, "2 eV": 8.5, "3 eV": 5.8, "5 eV": 6.4}, "plasmonic_quality_−ε1/ε2_at_633_nm": 1.2, "colour_CIELAB": {"L*": 83, "a*": 2, "b*": 17, "C*": 17}, "sunlight_absorbed_by_an_opaque_piece_percent": 30, "daylight_through_a_10_nm_film_percent": 43, "width_of_hyperbolic_range_eV": 0.0, "absorption_of_a_small_sphere_in_water_um2_per_um3": {"400 to 700 nm": 31, "700 to 1350 nm": 4.1}, "mean_interband_ε2_from_800_to_2500_nm": 36}, "structure": {"cell": {"a": 4.162, "c": 10.428}, "sites": [["Y", "2g", 0, 0.5, 0.249], ["Pd", "1a", 0, 0, 0], ["Pd", "2g", 0, 0.5, 0.6376], ["Cu", "1b", 0.5, 0.5, 0], ["Ga", "1c", 0.5, 0.5, 0.5], ["Ga", "1d", 0, 0, 0.5], ["Ga", "2g", 0, 0.5, 0.8723]], "relaxed_in": "r²SCAN", "starting_structure": "a calculated one from the Alexandria database"}, "ground_state": {"method": "r²SCAN", "program": "dft", "energy_above_hull_meV_per_atom": 36, "magnetic_order": "none"}, "notes_on_the_results": {"notes": ["The free electrons' plasma energy is 5.36 eV (5.8 across c and 4.3 along c). The plasmon is given for light polarised across c, where the crystal conducts best. That polarisation's ε₁ first rises through zero at 3.26 eV, but with an ε₂ of 5.4 that is too damped to count as a plasmon. The lowest zero that is sharp, or has little loss, is the plasmon at 13.53 eV.", "Up to 8 eV, the mean ε₂ of the transitions between bands has a local peak of 9.4 at 3.8 eV. For light polarised across c, the ε₂ of the transitions between bands is already over 1 at 0.3 eV, the lowest energy that is looked at, so no onset is given. A clear window, in which it stays under 1 just above the plasmon, is looked for only where the plasmon lies under 5 eV.", "At 633 nm, depending on the polarisation, it reflects 70% across c and 76% along c, a contrast of 6 points.", "Between 0.5 and 5 eV, a small sphere of it in water absorbs with its most prominent peak at 2.88 eV, where its cross-section for each volume is 45 μm² per μm³ and ε is −2.6 + 5.9i for the polarisation that absorbs most. By 5 eV that cross-section has risen further, to 70. The sphere's plasmon needs ε₁ near −3.5 and a small ε₂.", "From 2.65 eV to 3.26 eV, ε₁ is negative for one polarisation and positive for another, and that is the widest of several such stretches. But to count as hyperbolic it has to be larger in size than ε₂ in both, and no such range is 0.05 eV wide. Within that stretch it comes nearest at 2.97 eV, where ε is −2.0 + 5.9i across c and 2.1 + 5.9i along c."]}, "run_times": {"this_property": ["r²SCAN single point with independent-particle optics (10 atoms, 384 k-points, 192-point k-mesh for the optics, 157 bands, k·p interpolation between the k-points): 2.1 min on 4 vCPUs (AMD EPYC)."]}}